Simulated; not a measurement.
{"formula": "ScMgRuPt", "space_group": "F-43m", "property": "orbital make-up of the electronic states", "method": {"name": "r²SCAN, with Löwdin's projections of the states", "program": "our DFT code", "known_error": "In our tests on 61 crystals, our DFT code and VASP agreed within 0.05 eV on a centre and 1 point on a share nine times in ten, but another choice of orbitals often changes a share by 10 to 60% of itself, and typically moves a centre by 0.1 eV, or by 0.3 for an early metal's d and 0.7 for a metal's p."}, "notes": ["Our DFT code projects the states on free atoms' orbitals, made orthogonal by Löwdin's method, and our own script averages over energy, so counts and shares are approximate.", "A shell's centre is the mean energy of the middle 80% of its filled states, over all its element's atoms, and its marks are the means around their 10% and 90% points. Its count includes its share of the bonds, so a formally empty shell has one too.", "Energies are from the Fermi level, and states are counted down to −12 eV, or −17 for Sc 3d. A shell may have gaps between its marks, so its centre is a mean and needn't be a level. Weight in a distant band can pull a mark far out, and the centre too.", "Densities of states are of both spins, and are converged to about 5%, except beside narrow peaks and in dips. Those at the Fermi level are averaged over about 0.1 eV, so beside a steep edge they take in its tail.", "The rest of the states lies in shells that aren't named, such as most elements' outer s, or in no orbital, as between the atoms. Most metals' empty p shells aren't projected on, so their neighbours' counts and shares take in part of that weight.", "The d shell of Sc is wide enough to take in part of the neighbours' states, so its weight in the filled states and at the Fermi level can be too high.", "These states are calculated without spin–orbit coupling, which would split Pt 5d."], "values": {"filled_shells": {"Sc 3d": {"electrons_per_atom": 1.9, "centre_eV": -2.4, "lower_mark_eV": -4.5, "upper_mark_eV": -0.5}, "Ru 4d": {"electrons_per_atom": 7.8, "centre_eV": -1.44, "lower_mark_eV": -3.7, "upper_mark_eV": -0.6}, "Pt 5d": {"electrons_per_atom": 9.1, "centre_eV": -3.57, "lower_mark_eV": -4.4, "upper_mark_eV": -2.0}}, "states_at_the_fermi_level_per_eV_per_atom": 0.48, "mean_states_per_eV_per_atom_in_ranges_from_the_fermi_level": {"−1.5 to 0 eV": 1.23, "−0.3 to 0 eV": 0.55, "0 to 0.3 eV": 0.44, "0 to 1.5 eV": 0.34}, "shares_at_the_fermi_level_percent": {"Ru 4d": 37, "Sc 3d": 21, "Pt 5d": 9, "the rest": 34}, "states_at_the_fermi_level_per_eV_per_atom_of_its_element": {"Sc 3d": 0.4, "Ru 4d": 0.71, "Pt 5d": 0.16}}, "structure": {"cell": {"a": 6.339}, "sites": [["Sc", "4a", 0, 0, 0], ["Mg", "4b", 0.5, 0.5, 0.5], ["Ru", "4c", 0.25, 0.25, 0.25], ["Pt", "4d", 0.75, 0.75, 0.75]], "relaxed_in": "r²SCAN", "starting_structure": "a calculated one from the Alexandria database"}, "ground_state": {"method": "r²SCAN", "program": "our DFT code", "energy_above_hull_meV_per_atom": 70, "magnetic_order": "none"}, "notes_on_the_results": {"notes": ["Within 1.5 eV of the Fermi level the density of states, per eV and atom and averaged over about 0.1 eV, is highest (3.13) at −1.10 eV. It stays above half of that from −1.23 to −0.88 eV. Within 1.5 eV of the Fermi level it is lowest (0.069) at +0.85 eV."]}, "run_times": {"this_property": ["Our DFT code, r²SCAN single point with density of states (4 atoms, 10×10×10 k-mesh, 18×18×18 k-mesh for the density of states): 17 s on 4 vCPUs (AMD EPYC)."]}}